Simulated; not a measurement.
{"formula": "Ag2PdO2", "space_group": "Immm", "property": "relaxed structure and ground state", "method": {"name": "r²SCAN", "program": "VASP 6.6.1", "in_general": "The crystal is relaxed with density functional theory in VASP, a plane-wave PAW code, using r²SCAN, a meta-GGA functional, with spin. DFT starts from a learned potential's guess (PET-MAD or PET-OMat) where that lies near the starting structure, and from the starting structure too where the guess goes far. A few collinear magnetic orders are tried wherever a moment survives, and the relaxation keeps the starting symmetry unless such an order lowers it. All this is at 0 K, for perfectly ordered crystals, without zero-point energy, spin–orbit coupling, a Hubbard U or long-range dispersion forces. VASP gives the energies, forces and stresses, and our own optimiser moves the atoms and the cell, with the stress corrected for the finite cutoff."}, "structure": {"cell": {"a": 3.012, "b": 4.552, "c": 9.948}, "sites": [["Ag", "4i", 0, 0, 0.3576], ["Pd", "2a", 0, 0, 0], ["O", "4j", 0.5, 0, 0.139]], "relaxed_in": "r²SCAN", "starting_structure": "a measured one from the Crystallography Open Database", "before_relaxation": {"space_group": "Immm", "cell": {"a": 3.008, "b": 4.555, "c": 9.898}, "sites": [["Ag", "4i", 0, 0, 0.3576], ["Pd", "2a", 0, 0, 0], ["O", "4j", 0.5, 0, 0.1373]]}}, "values": {"volume_Å3_per_atom": 13.64, "density_g_per_cm3": 8.63, "formation_energy_eV_per_atom": -0.323, "cohesive_energy_eV_per_atom": 3.41, "band_gap_eV": 0.26, "least_direct_gap_eV": 1.13, "magnetic_order": "none"}, "measured": ["Measured at an unlisted temperature: a = 3.008 Å, b = 4.555 Å and c = 9.898 Å (Schreyer and Jansen, Solid State Sciences, 2001; COD 1509691). The relaxed volume is 0.6% larger. In the measured cell, the relaxed fractional coordinates put every atom within 0.02 Å of its measured place."], "notes_on_the_results": {"notes": ["Relaxed Ag₂PdO₂: space group Immm, 5 atoms in the primitive cell, 13.64 Å³ per atom, 8.63 g/cm³", "Neighbours: Ag has 4 O (2 at 2.28 and 2 at 2.65 Å, the nearest two 178° apart), 3 Ag (1 at 2.83 and 2 at 3.01 Å) and 4 Pd at 3.07 Å. Pd has 4 O at 2.04 Å, 2 Pd at 3.01 Å and 8 Ag at 3.07 Å. O has 2 Pd at 2.04 Å (95° apart) and 4 Ag (2 at 2.28 and 2 at 2.65 Å).", "Formation energy: −0.323 eV per atom, from fcc Ag (space group Fm-3m), fcc Pd (space group Fm-3m, ferromagnetic in r²SCAN, unlike the real metal; the moments lower it by about 10 meV per atom) and O₂ molecules.", "Magnetism: no moments survive from a start with parallel spins.", "Band gap (r²SCAN): 0.26 eV, indirect, from the zone-boundary point k = (0.5, 0.5, 0.5) to Γ. The least direct gap is 1.13 eV, at Γ. Here k is in the reciprocal axes of the conventional cell."]}, "run_times": {"this_calculation": ["VASP, r²SCAN single point, 2 runs (5 atoms): 50 s (64 k-points, spin-polarised, light settings) and 74 s (384 k-points) on 4 vCPUs (Intel Xeon).", "The learned potential PET-OMat, finite-difference Hessian to precondition DFT's relaxation, 2 runs (5 atoms): 12 to 13 s each on 4 vCPUs.", "VASP, r²SCAN relaxation (5 atoms, 135 k-points, 2 steps): 84 s on 4 vCPUs (Intel Xeon).", "VASP, r²SCAN relaxation (5 atoms, 320 k-points, 2 steps): 68 s on 16 vCPUs (Intel Xeon).", "VASP, r²SCAN single point with band energies (5 atoms, 320 k-points, bands at 329 k-points): 5.7 min on 4 vCPUs (Intel Xeon).", "Together these used 57 vCPU-minutes."]}}